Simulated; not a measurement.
{"formula": "C21H19P", "space_group": "P1", "property": "Bader charges", "method": {"name": "r²SCAN+rVV10, with Bader's analysis of the density", "program": "our DFT code", "known_error": "In our tests on over 100 crystals, our DFT code's and VASP's mean charges of an element differed by 0.01 e in the median, and by about 0.3 e at most, in perchlorates, where our DFT code's match a calculation with all the electrons."}, "notes": ["Sites are numbered by element in the order of the structure's list, and are given only where an element's atoms differ by 0.05 e or more.", "A Bader charge is not an oxidation state: in a salt it's usually smaller, and in an alloy it also counts how the atoms share the space.", "Our own script averages the atoms' charges, and gives any maximum of the density on a bond between two like atoms of a non-metal or metalloid to those atoms.", "The remaining notes are on the crystal's structure and ground state.", "In a crystal of molecules, the gap in r²SCAN+rVV10 was typically 35 to 45% narrower than by G₀W₀ in our tests."], "structure": {"cell": {"a": 5.526, "b": 8.069, "c": 8.996, "alpha": 102.17, "beta": 102.31, "gamma": 92.35}, "sites": [["C", "1a", 0, 0, 0], ["C", "1a", 0.0045, 0.1556, 0.9573], ["C", "1a", 0.0735, 0.7282, 0.3178], ["C", "1a", 0.1363, 0.7965, 0.4781], ["C", "1a", 0.2585, 0.3316, 0.5597], ["C", "1a", 0.3216, 0.2711, 0.418], ["C", "1a", 0.3343, 0.5153, 0.8231], ["C", "1a", 0.4049, 0.4645, 0.6744], ["C", "1a", 0.4688, 0.6045, 0.9626], ["C", "1a", 0.5311, 0.3436, 0.3834], ["C", "1a", 0.5698, 0.938, 0.8656], ["C", "1a", 0.5753, 0.093, 0.8215], ["C", "1a", 0.605, 0.2841, 0.2316], ["C", "1a", 0.6133, 0.538, 0.6378], ["C", "1a", 0.6734, 0.4786, 0.4955], ["C", "1a", 0.6926, 0.8645, 0.2982], ["C", "1a", 0.7531, 0.9309, 0.4582], ["C", "1a", 0.7819, 0.8899, 0.9558], ["C", "1a", 0.7917, 0.2022, 0.8673], ["C", "1a", 0.8518, 0.7622, 0.2258], ["C", "1a", 0.9758, 0.8972, 0.5485], ["H", "1a", 0.0214, 0.9494, 0.6736], ["H", "1a", 0.1673, 0.9628, 0.0683], ["H", "1a", 0.0943, 0.2738, 0.5838], ["H", "1a", 0.1742, 0.2403, 0.9931], ["H", "1a", 0.1981, 0.6471, 0.2644], ["H", "1a", 0.1438, 0.4721, 0.8206], ["H", "1a", 0.2069, 0.1656, 0.3336], ["H", "1a", 0.3097, 0.7687, 0.5469], ["H", "1a", 0.3727, 0.6244, 0.0577], ["H", "1a", 0.3992, 0.8542, 0.8308], ["H", "1a", 0.4093, 0.1289, 0.7515], ["H", "1a", 0.5068, 0.1625, 0.1651], ["H", "1a", 0.5204, 0.8936, 0.2288], ["H", "1a", 0.5678, 0.3766, 0.1581], ["H", "1a", 0.6278, 1.01, 0.5126], ["H", "1a", 0.7271, 0.6455, 0.7187], ["H", "1a", 0.8044, 0.2705, 0.2506], ["H", "1a", 0.7937, 0.3236, 0.8339], ["H", "1a", 0.8344, 0.5383, 0.47], ["P", "1a", 0.7933, 0.684, 0.0134]], "relaxed_in": "r²SCAN+rVV10", "starting_structure": "a measured one from the Crystallography Open Database"}, "values": {"mean_charges_e": {"C": -0.12, "H": 0.05, "P": 1.7}, "charges_of_unlike_sites_e": {"C1": -0.05, "C2": -0.05, "C3": -0.05, "C4": -0.04, "C5": -0.05, "C6": -0.05, "C7": -0.05, "C8": -0.01, "C9": -0.69, "C10": -0.02, "C11": -0.05, "C12": -0.04, "C13": -0.02, "C14": -0.07, "C15": -0.04, "C16": -0.04, "C17": -0.04, "C18": -0.59, "C19": -0.04, "C20": -0.6, "C21": -0.05, "H1": 0.06, "H2": 0.03, "H3": 0.05, "H4": 0.06, "H5": 0.05, "H6": 0.05, "H7": 0.04, "H8": 0.07, "H9": 0.05, "H10": 0.06, "H11": 0.05, "H12": 0.01, "H13": 0.03, "H14": 0.03, "H15": 0.07, "H16": 0.05, "H17": 0.04, "H18": 0.06, "H19": 0.06}, "mean_basin_volumes_Å3": {"C": 11.4, "H": 6.5, "P": 16.8}}, "ground_state": {"method": "r²SCAN+rVV10", "program": "our DFT code", "energy_above_hull_meV_per_atom": 160, "magnetic_order": "none"}, "notes_on_the_results": {"notes": ["The remaining notes are on the crystal's structure and ground state.", "Its volume ends 6% smaller than in the measured structure from which it began. The calculation leaves out thermal and zero-point expansion."]}, "run_times": {"this_property": ["Our DFT code, r²SCAN+rVV10 single point with Bader charges (41 atoms, 112 k-points): 22 s on 16 vCPUs (AMD EPYC)."]}}